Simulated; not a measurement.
{"formula": "Ga2TiF6", "space_group": "C2/m", "property": "spin–orbit splittings at the band edges", "method": {"name": "r²SCAN with spin–orbit coupling", "program": "dft", "known_error": "In our tests on 11 semiconductors with no atom heavier than tellurium, r²SCAN's split-off energies were typically 5% under the measured ones (in Carrier and Wei, arXiv:cond-mat/0403409), while its gaps are usually too narrow, and its spin splittings have had only one test against measurement (Sakano et al., arXiv:1205.3005)."}, "notes": ["The bands, and so the gap, were made self-consistent with spin–orbit coupling, with no atom moved.", "The crystal has an inversion, which with time reversal keeps every level twofold, so no band's spins are split.", "Coordinates of k are in the reciprocal axes of the conventional cell.", "The remaining notes are on the crystal's structure and ground state.", "In our tests on five chlorides and bromides, the gap in r²SCAN with a U was up to 1.5 eV too narrow. We have tested no fluoride, whose gap may be several eV too narrow."], "caution": "The crystal's structure or ground state is in some doubt; see the notes after the results.", "structure": {"cell": {"a": 8.799, "b": 6.506, "c": 4.739, "beta": 91.48}, "sites": [["Ga", "4i", 0.3177, 0, 0.6333], ["Ti", "2a", 0, 0, 0], ["F", "4i", 0.1434, 0, 0.3034], ["F", "8j", 0.1173, 0.1985, 0.8196]], "relaxed_in": "r²SCAN+U+rVV10 (U = 1.4 eV on Ti)", "starting_structure": "a calculated one from the Alexandria database"}, "values": {"r²SCAN_gap_without_the_coupling_eV": 2.41, "r²SCAN_gap_with_the_coupling_eV": 2.41, "valence_top_at": "near k = (0, 0.19, 0)", "conduction_bottom_at": "zone-boundary point k = (1, 0, −0.5)", "valence_spin_splitting_meV": 0, "valence_spin_splitting_coefficient_α_eV_Å": 0, "conduction_spin_splitting_meV": 0, "conduction_spin_splitting_coefficient_α_eV_Å": 0}, "ground_state": {"method": "r²SCAN+U+rVV10", "program": "dft", "energy_above_hull_meV_per_atom": 200, "magnetic_order": "none"}, "notes_on_the_results": {"notes": ["Without the coupling, the conduction edge at the zone-boundary point k = (1, 0, −0.5) has three levels within 223 meV. With it, the second pair of levels there lies 80 meV higher than the first, and the third 227 meV higher. The closest fit to one threefold level has a split-off energy of 38 meV. That doesn't count as a value, since unrelated levels can fit so small an energy by chance.", "Without the coupling, the valence edge isn't a threefold level that lies clear of the other bands, so it gets no split-off energy.", "The remaining notes are on the crystal's structure and ground state.", "Started from a learned potential's guess instead, DFT relaxes the crystal into another form, with space group C2/m and 15.71 Å³ per atom, which is 23 meV per atom lower, and which the energy above the hull doesn't count."]}, "run_times": {"this_property": ["r²SCAN single point, 2 runs (9 atoms): 5 s (72 k-points) and 23 s (288 k-points) on 4 vCPUs (Intel Xeon).", "r²SCAN single point with band energies, 2 runs (9 atoms, 72 k-points): 8 s (bands at 29 k-points) and 15 s (bands at 117 k-points) on 4 vCPUs (Intel Xeon).", "r²SCAN+SOC single point with band energies (9 atoms, 72 k-points, with a search for the band edges over many further k-points): 8 s on 16 vCPUs (Intel Xeon).", "Together these used 5.5 vCPU-minutes."]}}